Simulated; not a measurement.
{"material": "amorphous Ga₀.₆Ge₀.₄O₁.₇ on 4H-SiC", "family": "amorphous insulators on GaN and silicon carbide", "design": {"channel": "4H-SiC", "host": "Ga", "guest": "Ge", "share": 0.4, "nitrogen": 0}, "what": "one periodic stack of amorphous Ga₀.₆Ge₀.₄O₁.₇ and 4H-SiC(0001), with two interfaces", "formula": "Ga24C120Ge16H24O80Si120", "method": "Quenched from the melt with the learned potential PET-MAD, and partly relaxed in r²SCAN with the channel's inner planes held. The barriers use this stack's line-up, HSE06 edges for the channel, and dielectric-dependent PBE0 edges for the vibrating glass. The channel is two mirrored halves, whose backs are capped with hydrogen and face each other across a gap.", "check_against_measurements": {"summary": "Barriers for holes were compared with 18 photoemission values from three groups, mostly of simple oxides on GaN. A change of insulator within one group's values was 0.63 eV off, against 1.03 eV for predicting no change, but among the metal oxides alone it was hardly better than predicting no change. Barriers for electrons failed the same check (1.6 eV off, no better than no change), and oxynitrides, the interface's own dipole and the other properties are unchecked.", "properties": {"barrier for holes": {"bar": "missed, with an error in a change of 0.63 eV, where 0.5 was allowed and predicting no change gives 1.03", "least_change_taken_as_resolved": "0.65 eV"}}, "failed": {"barrier for electrons": "an error in a change of 1.63 eV, against a bar of 0.50 and 1.60 for predicting no change"}}, "known_limit": "Against 12 measured cases on GaN and SiC, ten of this method's conduction edges were within about 0.8 eV, as often high as low. MgO's was about 3 eV too low, and that of an oxide of Al and Ti 1.5 eV too high. So a change in the barrier for electrons between insulators was no better than predicting none.", "caveats": ["By our own rule, a cell is partly crystallised if its cations' strongest Bragg peak is over half a perfect crystal's. Glassy ones have 0.15 to 0.4 of it, and some lie between.", "The hybrid's gaps of these glasses can miss those of real films by about 2 eV either way. Silica's is 9.9 eV against a measured 8.9 (Afanas'ev and Stesmans, 2000), and MgO's barriers on GaN are 2.3 eV for holes and 0.1 for electrons, against a measured 1.2 and 2.8 (Supardan and colleagues, 2019)."], "quench_ps": 13.8, "partly_crystallised": false, "strongest_bragg_peak_of_the_cations": 0.287, "barriers_ev": {"electrons": -1.144, "holes": 3.685}, "r2scan_gap_at_one_k_point_ev": 1.122, "largest_force_left_ev_angstrom": 0.098, "structure_from_learned_potential": {"lattice_angstrom": [[9.228, 5.328, 0.0], [-9.228, 5.328, 0.0], [0.0, 0.0, 44.98]], "sites_fractional": [["Si", 0.0006, 0.5, 0.6084], ["Si", 0.1646, 0.8332, 0.6086], ["Si", 0.0028, 0.0013, 0.6088], ["Si", 0.1662, 0.3321, 0.6104], ["Si", 0.3282, 0.6647, 0.6071], ["Si", 0.3423, 0.1687, 0.6124], ["Si", 0.4975, 0.5021, 0.6109], ["Si", 0.6711, 0.8315, 0.6092], ["Si", 0.4998, 0.9942, 0.6098], ["Si", 0.6681, 0.3349, 0.6105], ["Si", 0.8335, 0.6677, 0.6099], ["Si", 0.8351, 0.1701, 0.6103], ["C", 0.1644, 0.6682, 0.5939], ["C", 0.3348, 0.9997, 0.5963], ["C", 0.1722, 0.1683, 0.5969], ["C", 0.3308, 0.4981, 0.5952], ["C", 0.5017, 0.8303, 0.5955], ["C", 0.5015, 0.336, 0.5965], ["C", 0.666, 0.6643, 0.5954], ["C", 0.8352, 0.0019, 0.5957], ["C", 0.6653, 0.165, 0.5962], ["C", 0.8339, 0.5004, 0.5957], ["C", 0.9997, 0.8342, 0.5948], ["C", 0.002, 0.3337, 0.5951], ["Si", 0.1659, 0.6669, 0.5527], ["Si", 0.3337, 0.0005, 0.5539], ["Si", 0.1683, 0.1674, 0.5542], ["Si", 0.3326, 0.499, 0.5534], ["Si", 0.5006, 0.8331, 0.5534], ["Si", 0.5, 0.3338, 0.5543], ["Si", 0.6662, 0.6658, 0.5536], ["Si", 0.8336, 0.0005, 0.5537], ["Si", 0.6663, 0.1664, 0.554], ["Si", 0.833, 0.4999, 0.5537], ["Si", 0.9997, 0.8333, 0.5532], ["Si", 0.0005, 0.3332, 0.5534], ["C", 0.1667, 0.5, 0.5394], ["C", 0.3333, 0.8333, 0.5394], ["C", 0.1667, 1.0, 0.5394], ["C", 0.3333, 0.3333, 0.5394], ["C", 0.5, 0.6667, 0.5394], ["C", 0.5, 0.1667, 0.5394], ["C", 0.6667, 0.5, 0.5394], ["C", 0.8333, 0.8333, 0.5394], ["C", 0.6667, 1.0, 0.5394], ["C", 0.8333, 0.3333, 0.5394], ["C", 0.0, 0.6667, 0.5394], ["C", 0.0, 0.1667, 0.5394], ["Si", 0.1667, 0.5, 0.4973], ["Si", 0.3333, 0.8333, 0.4973], ["Si", 0.1667, 1.0, 0.4973], ["Si", 0.3333, 0.3333, 0.4973], ["Si", 0.5, 0.6667, 0.4973], ["Si", 0.5, 0.1667, 0.4973], ["Si", 0.6667, 0.5, 0.4973], ["Si", 0.8333, 0.8333, 0.4973], ["Si", 0.6667, 1.0, 0.4973], ["Si", 0.8333, 0.3333, 0.4973], ["Si", 0.0, 0.6667, 0.4973], ["Si", 0.0, 0.1667, 0.4973], ["C", 0.1667, 0.6667, 0.4833], ["C", 0.3333, 0.0, 0.4833], ["C", 0.1667, 0.1667, 0.4833], ["C", 0.3333, 0.5, 0.4833], ["C", 0.5, 0.8333, 0.4833], ["C", 0.5, 0.3333, 0.4833], ["C", 0.6667, 0.6667, 0.4833], ["C", 0.8333, 0.0, 0.4833], ["C", 0.6667, 0.1667, 0.4833], ["C", 0.8333, 0.5, 0.4833], ["C", 0.0, 0.8333, 0.4833], ["C", 0.0, 0.3333, 0.4833], ["Si", 0.1667, 0.6667, 0.4413], ["Si", 0.3333, 0.0, 0.4413], ["Si", 0.1667, 0.1667, 0.4413], ["Si", 0.3333, 0.5, 0.4413], ["Si", 0.5, 0.8333, 0.4413], ["Si", 0.5, 0.3333, 0.4413], ["Si", 0.6667, 0.6667, 0.4413], ["Si", 0.8333, 0.0, 0.4413], ["Si", 0.6667, 0.1667, 0.4413], ["Si", 0.8333, 0.5, 0.4413], ["Si", 0.0, 0.8333, 0.4413], ["Si", 0.0, 0.3333, 0.4413], ["C", 1.0, 0.5, 0.4275], ["C", 0.1667, 0.8333, 0.4275], ["C", 0.0, 0.0, 0.4275], ["C", 0.1667, 0.3333, 0.4275], ["C", 0.3333, 0.6667, 0.4275], ["C", 0.3333, 0.1667, 0.4275], ["C", 0.5, 0.5, 0.4275], ["C", 0.6667, 0.8333, 0.4275], ["C", 0.5, 1.0, 0.4275], ["C", 0.6667, 0.3333, 0.4275], ["C", 0.8333, 0.6667, 0.4275], ["C", 0.8333, 0.1667, 0.4275], ["Si", 1.0, 0.5, 0.3853], ["Si", 0.1667, 0.8333, 0.3853], ["Si", 0.0, 0.0, 0.3853], ["Si", 0.1667, 0.3333, 0.3853], ["Si", 0.3333, 0.6667, 0.3853], ["Si", 0.3333, 0.1667, 0.3853], ["Si", 0.5, 0.5, 0.3853], ["Si", 0.6667, 0.8333, 0.3853], ["Si", 0.5, 1.0, 0.3853], ["Si", 0.6667, 0.3333, 0.3853], ["Si", 0.8333, 0.6667, 0.3853], ["Si", 0.8333, 0.1667, 0.3853], ["C", 0.1667, 0.6667, 0.3713], ["C", 0.3333, 0.0, 0.3713], ["C", 0.1667, 0.1667, 0.3713], ["C", 0.3333, 0.5, 0.3713], ["C", 0.5, 0.8333, 0.3713], ["C", 0.5, 0.3333, 0.3713], ["C", 0.6667, 0.6667, 0.3713], ["C", 0.8333, 0.0, 0.3713], ["C", 0.6667, 0.1667, 0.3713], ["C", 0.8333, 0.5, 0.3713], ["C", 0.0, 0.8333, 0.3713], ["C", 0.0, 0.3333, 0.3713], ["H", 0.1667, 0.6667, 0.3475], ["H", 0.3333, 0.0, 0.3475], ["H", 0.1667, 0.1667, 0.3475], ["H", 0.3333, 0.5, 0.3475], ["H", 0.5, 0.8333, 0.3475], ["H", 0.5, 0.3333, 0.3475], ["H", 0.6667, 0.6667, 0.3475], ["H", 0.8333, 0.0, 0.3475], ["H", 0.6667, 0.1667, 0.3475], ["H", 0.8333, 0.5, 0.3475], ["H", 0.0, 0.8333, 0.3475], ["H", 0.0, 0.3333, 0.3475], ["Si", 0.004, 0.5033, 0.0007], ["Si", 0.164, 0.837, 0.9976], ["Si", 0.0042, 0.0078, 0.9992], ["Si", 0.1662, 0.3385, 0.0035], ["Si", 0.3329, 0.669, 0.0019], ["Si", 0.3336, 0.1722, 0.9983], ["Si", 0.5018, 0.5019, 0.9988], ["Si", 0.663, 0.8342, 0.9993], ["Si", 0.4999, 0.0001, 0.9996], ["Si", 0.6669, 0.3325, 0.0001], ["Si", 0.8343, 0.6728, 0.9985], ["Si", 0.8359, 0.1721, 0.9995], ["C", 0.1667, 0.6721, 0.0139], ["C", 0.333, 0.0036, 0.0121], ["C", 0.1681, 0.1707, 0.0144], ["C", 0.336, 0.5028, 0.0146], ["C", 0.5001, 0.8357, 0.0151], ["C", 0.5005, 0.3355, 0.0134], ["C", 0.6664, 0.6689, 0.0131], ["C", 0.8337, 0.0026, 0.0122], ["C", 0.6674, 0.1662, 0.0138], ["C", 0.8346, 0.5038, 0.0127], ["C", 0.0002, 0.8387, 0.0134], ["C", 0.9988, 0.3357, 0.0156], ["Si", 0.1664, 0.6682, 0.0558], ["Si", 0.3331, 0.0006, 0.0549], ["Si", 0.1669, 0.1666, 0.0561], ["Si", 0.3345, 0.5007, 0.0563], ["Si", 0.5003, 0.834, 0.0563], ["Si", 0.4998, 0.3336, 0.0555], ["Si", 0.6666, 0.6669, 0.0554], ["Si", 0.8333, 0.0002, 0.0552], ["Si", 0.6667, 0.1662, 0.0557], ["Si", 0.8336, 0.5011, 0.0553], ["Si", 0.0001, 0.8343, 0.0554], ["Si", 0.9991, 0.3335, 0.0567], ["C", 0.1667, 0.5, 0.0699], ["C", 0.3333, 0.8333, 0.0699], ["C", 0.1667, 1.0, 0.0699], ["C", 0.3333, 0.3333, 0.0699], ["C", 0.5, 0.6667, 0.0699], ["C", 0.5, 0.1667, 0.0699], ["C", 0.6667, 0.5, 0.0699], ["C", 0.8333, 0.8333, 0.0699], ["C", 0.6667, 1.0, 0.0699], ["C", 0.8333, 0.3333, 0.0699], ["C", 0.0, 0.6667, 0.0699], ["C", 0.0, 0.1667, 0.0699], ["Si", 0.1667, 0.5, 0.112], ["Si", 0.3333, 0.8333, 0.112], ["Si", 0.1667, 1.0, 0.112], ["Si", 0.3333, 0.3333, 0.112], ["Si", 0.5, 0.6667, 0.112], ["Si", 0.5, 0.1667, 0.112], ["Si", 0.6667, 0.5, 0.112], ["Si", 0.8333, 0.8333, 0.112], ["Si", 0.6667, 1.0, 0.112], ["Si", 0.8333, 0.3333, 0.112], ["Si", 0.0, 0.6667, 0.112], ["Si", 0.0, 0.1667, 0.112], ["C", 0.1667, 0.6667, 0.126], ["C", 0.3333, 0.0, 0.126], ["C", 0.1667, 0.1667, 0.126], ["C", 0.3333, 0.5, 0.126], ["C", 0.5, 0.8333, 0.126], ["C", 0.5, 0.3333, 0.126], ["C", 0.6667, 0.6667, 0.126], ["C", 0.8333, 0.0, 0.126], ["C", 0.6667, 0.1667, 0.126], ["C", 0.8333, 0.5, 0.126], ["C", 0.0, 0.8333, 0.126], ["C", 0.0, 0.3333, 0.126], ["Si", 0.1667, 0.6667, 0.1679], ["Si", 0.3333, 0.0, 0.1679], ["Si", 0.1667, 0.1667, 0.1679], ["Si", 0.3333, 0.5, 0.1679], ["Si", 0.5, 0.8333, 0.1679], ["Si", 0.5, 0.3333, 0.1679], ["Si", 0.6667, 0.6667, 0.1679], ["Si", 0.8333, 0.0, 0.1679], ["Si", 0.6667, 0.1667, 0.1679], ["Si", 0.8333, 0.5, 0.1679], ["Si", 0.0, 0.8333, 0.1679], ["Si", 0.0, 0.3333, 0.1679], ["C", 1.0, 0.5, 0.1818], ["C", 0.1667, 0.8333, 0.1818], ["C", 0.0, 0.0, 0.1818], ["C", 0.1667, 0.3333, 0.1818], ["C", 0.3333, 0.6667, 0.1818], ["C", 0.3333, 0.1667, 0.1818], ["C", 0.5, 0.5, 0.1818], ["C", 0.6667, 0.8333, 0.1818], ["C", 0.5, 1.0, 0.1818], ["C", 0.6667, 0.3333, 0.1818], ["C", 0.8333, 0.6667, 0.1818], ["C", 0.8333, 0.1667, 0.1818], ["Si", 1.0, 0.5, 0.2239], ["Si", 0.1667, 0.8333, 0.2239], ["Si", 0.0, 0.0, 0.2239], ["Si", 0.1667, 0.3333, 0.2239], ["Si", 0.3333, 0.6667, 0.2239], ["Si", 0.3333, 0.1667, 0.2239], ["Si", 0.5, 0.5, 0.2239], ["Si", 0.6667, 0.8333, 0.2239], ["Si", 0.5, 1.0, 0.2239], ["Si", 0.6667, 0.3333, 0.2239], ["Si", 0.8333, 0.6667, 0.2239], ["Si", 0.8333, 0.1667, 0.2239], ["C", 0.1667, 0.6667, 0.2379], ["C", 0.3333, 0.0, 0.2379], ["C", 0.1667, 0.1667, 0.2379], ["C", 0.3333, 0.5, 0.2379], ["C", 0.5, 0.8333, 0.2379], ["C", 0.5, 0.3333, 0.2379], ["C", 0.6667, 0.6667, 0.2379], ["C", 0.8333, 0.0, 0.2379], ["C", 0.6667, 0.1667, 0.2379], ["C", 0.8333, 0.5, 0.2379], ["C", 0.0, 0.8333, 0.2379], ["C", 0.0, 0.3333, 0.2379], ["H", 0.1667, 0.6667, 0.2617], ["H", 0.3333, 0.0, 0.2617], ["H", 0.1667, 0.1667, 0.2617], ["H", 0.3333, 0.5, 0.2617], ["H", 0.5, 0.8333, 0.2617], ["H", 0.5, 0.3333, 0.2617], ["H", 0.6667, 0.6667, 0.2617], ["H", 0.8333, 0.0, 0.2617], ["H", 0.6667, 0.1667, 0.2617], ["H", 0.8333, 0.5, 0.2617], ["H", 0.0, 0.8333, 0.2617], ["H", 0.0, 0.3333, 0.2617], ["O", 0.4821, 0.5136, 0.647], ["O", 0.5319, 0.3509, 0.7056], ["O", 0.8025, 0.473, 0.8629], ["O", 0.3876, 0.0514, 0.8166], ["O", 0.8537, 0.192, 0.9627], ["O", 0.0662, 0.4049, 0.8685], ["Ga", 0.33, 0.5154, 0.6675], ["O", 0.5019, 0.4638, 0.7548], ["O", 0.138, 0.6238, 0.742], ["O", 0.0235, 0.0234, 0.9618], ["Ga", 0.9731, 0.5015, 0.8825], ["O", 0.4286, 0.9772, 0.7578], ["Ga", 0.2724, 0.5764, 0.8292], ["O", 0.0039, 0.9342, 0.6985], ["O", 0.4028, 0.741, 0.7443], ["Ga", 0.7721, 0.1525, 0.7099], ["Ga", 0.5298, 0.2345, 0.6722], ["O", 0.4908, 0.9745, 0.646], ["Ga", 0.1984, 0.2244, 0.9427], ["Ge", 0.4794, 0.4515, 0.7945], ["Ge", 0.7949, 0.4276, 0.7766], ["O", 0.9101, 0.3657, 0.7627], ["O", 0.2547, 0.7359, 0.8253], ["O", 0.9648, 0.1965, 0.6973], ["O", 0.0296, 0.0502, 0.7551], ["O", 0.0108, 0.5029, 0.6448], ["O", 0.1638, 0.3322, 0.6482], ["O", 0.1886, 0.3858, 0.7549], ["O", 0.4195, 0.5802, 0.8043], ["Ga", 0.8224, 0.8883, 0.8749], ["O", 0.1949, 0.2618, 0.8558], ["O", 0.1463, 0.8378, 0.9616], ["O", 0.3634, 0.1704, 0.6486], ["O", 0.5844, 0.6556, 0.9057], ["O", 0.0222, 0.4958, 0.9648], ["O", 0.5397, 0.8908, 0.8044], ["Ge", 0.9982, 0.3425, 0.9444], ["Ga", 0.6517, 0.5309, 0.7244], ["Ga", 0.8608, 0.0158, 0.7688], ["O", 0.5732, 0.1131, 0.6965], ["O", 0.6575, 0.3135, 0.965], ["O", 0.8571, 0.3573, 0.7012], ["Ga", 0.6076, 0.7504, 0.8119], ["O", 0.4981, 0.9828, 0.9631], ["Ge", 0.5189, 0.756, 0.8845], ["O", 0.2126, 0.9996, 0.8632], ["O", 0.7179, 0.6973, 0.7039], ["O", 0.3465, 0.5709, 0.868], ["Ga", 0.9918, 0.8454, 0.9446], ["Ga", 0.9607, 0.5349, 0.7204], ["O", 0.3631, 0.4661, 0.7085], ["Ga", 0.4331, 0.1378, 0.7779], ["Ge", 0.6456, 0.7749, 0.6812], ["Ge", 0.0471, 0.3411, 0.7787], ["O", 0.6431, 0.8313, 0.9629], ["O", 0.4623, 0.7197, 0.6847], ["Ga", 0.0148, 0.2377, 0.8388], ["Ga", 0.562, 0.9043, 0.7624], ["O", 0.6726, 0.9482, 0.6956], ["O", 0.1683, 0.5175, 0.6905], ["Ga", 0.8099, 0.6015, 0.8324], ["Ge", 0.6458, 0.2901, 0.8629], ["O", 0.6438, 0.4389, 0.912], ["Ga", 0.9784, 0.3456, 0.6701], ["Ge", 0.5283, 0.4952, 0.9242], ["Ge", 0.129, 0.0147, 0.73], ["Ge", 0.4832, 0.822, 0.948], ["Ga", 0.1629, 0.6715, 0.668], ["O", 0.9067, 0.7864, 0.8501], ["O", 0.3577, 0.2736, 0.8043], ["O", 0.9522, 0.1689, 0.7976], ["O", 0.8363, 0.6806, 0.6456], ["O", 0.8994, 0.3878, 0.9166], ["O", 0.3011, 0.6522, 0.6429], ["O", 0.1507, 0.8196, 0.6454], ["O", 0.8378, 0.6908, 0.9624], ["O", 0.8067, 0.5311, 0.7435], ["O", 0.8495, 0.188, 0.6459], ["Ga", 0.9862, 0.8038, 0.669], ["O", 0.6488, 0.5781, 0.8116], ["O", 0.3404, 0.3696, 0.9123], ["O", 0.3149, 0.8469, 0.6973], ["O", 0.6735, 0.3393, 0.6464], ["O", 0.8948, 0.5475, 0.8044], ["O", 0.7086, 0.1967, 0.8411], ["O", 0.6148, 0.3038, 0.7831], ["O", 0.693, 0.9261, 0.8973], ["O", 0.4946, 0.3041, 0.8579], ["O", 0.693, 0.8375, 0.6451], ["O", 0.0133, 0.9955, 0.6452], ["Ge", 0.4116, 0.9045, 0.8274], ["O", 0.3215, 0.1658, 0.7493], ["Ga", 0.3195, 0.1722, 0.842], ["Ge", 0.064, 0.8413, 0.8742], ["O", 0.2198, 0.1706, 0.7029], ["O", 0.7056, 0.8345, 0.7767], ["O", 0.6416, 0.7686, 0.8523], ["O", 0.8759, 0.0728, 0.8577], ["O", 0.3392, 0.6723, 0.9659], ["Ga", 0.2626, 0.5467, 0.7295], ["Ga", 0.703, 0.3204, 0.9275], ["Ga", 0.0556, 0.1167, 0.6773], ["O", 0.0185, 0.6752, 0.692], ["O", 0.3246, 0.1855, 0.962], ["O", 0.9693, 0.8796, 0.9036], ["O", 0.4951, 0.9115, 0.8619], ["O", 0.0842, 0.6966, 0.8845], ["O", 0.4997, 0.502, 0.9624], ["Ga", 0.693, 0.0645, 0.8707], ["O", 0.155, 0.3404, 0.9668], ["O", 0.1496, 0.8738, 0.7441], ["Ge", 0.3659, 0.3145, 0.7244], ["O", 0.0814, 0.2759, 0.9161], ["Ge", 0.2201, 0.3888, 0.885], ["Ge", 0.4972, 0.9254, 0.6829], ["Ge", 0.2787, 0.8188, 0.7375], ["O", 0.4132, 0.7777, 0.9125], ["O", 0.1084, 0.4176, 0.8145], ["O", 0.7372, 0.0676, 0.7489], ["O", 0.6412, 0.189, 0.8957]]}, "structure_after_r2scan": {"lattice_angstrom": [[9.228, 5.328, 0.0], [-9.228, 5.328, 0.0], [0.0, 0.0, 44.98]], "sites_fractional": [["Si", 0.0, 0.4978, 0.6081], ["Si", 0.1645, 0.8314, 0.6083], ["Si", 0.0026, 0.9992, 0.6087], ["Si", 0.1659, 0.3307, 0.6099], ["Si", 0.3283, 0.6633, 0.6069], ["Si", 0.3418, 0.1669, 0.6122], ["Si", 0.498, 0.5009, 0.6106], ["Si", 0.671, 0.8299, 0.6087], ["Si", 0.4995, 0.9926, 0.6095], ["Si", 0.6681, 0.3335, 0.6104], ["Si", 0.8331, 0.6658, 0.6096], ["Si", 0.8346, 0.1678, 0.6101], ["C", 0.1643, 0.6665, 0.5939], ["C", 0.3345, 0.9981, 0.5963], ["C", 0.1717, 0.1666, 0.597], ["C", 0.331, 0.497, 0.5952], ["C", 0.5014, 0.8289, 0.5955], ["C", 0.5014, 0.3347, 0.5965], ["C", 0.666, 0.6629, 0.5953], ["C", 0.8354, 0.0006, 0.5958], ["C", 0.6651, 0.1636, 0.5963], ["C", 0.8338, 0.499, 0.5957], ["C", 0.9995, 0.8326, 0.5948], ["C", 0.0012, 0.3318, 0.595], ["Si", 0.1658, 0.6666, 0.5526], ["Si", 0.3336, 0.0002, 0.5538], ["Si", 0.1682, 0.167, 0.554], ["Si", 0.3327, 0.4988, 0.5533], ["Si", 0.5006, 0.8327, 0.5533], ["Si", 0.5, 0.3336, 0.5541], ["Si", 0.6663, 0.6654, 0.5535], ["Si", 0.8337, 0.0003, 0.5536], ["Si", 0.6662, 0.166, 0.5539], ["Si", 0.833, 0.4997, 0.5536], ["Si", 0.9997, 0.833, 0.5532], ["Si", 0.0003, 0.3329, 0.5533], ["C", 0.1667, 0.5, 0.5394], ["C", 0.3333, 0.8333, 0.5394], ["C", 0.1667, 1.0, 0.5394], ["C", 0.3333, 0.3333, 0.5394], ["C", 0.5, 0.6667, 0.5394], ["C", 0.5, 0.1667, 0.5394], ["C", 0.6667, 0.5, 0.5394], ["C", 0.8333, 0.8333, 0.5394], ["C", 0.6667, 1.0, 0.5394], ["C", 0.8333, 0.3333, 0.5394], ["C", 0.0, 0.6667, 0.5394], ["C", 0.0, 0.1667, 0.5394], ["Si", 0.1667, 0.5, 0.4973], ["Si", 0.3333, 0.8333, 0.4973], ["Si", 0.1667, 1.0, 0.4973], ["Si", 0.3333, 0.3333, 0.4973], ["Si", 0.5, 0.6667, 0.4973], ["Si", 0.5, 0.1667, 0.4973], ["Si", 0.6667, 0.5, 0.4973], ["Si", 0.8333, 0.8333, 0.4973], ["Si", 0.6667, 1.0, 0.4973], ["Si", 0.8333, 0.3333, 0.4973], ["Si", 0.0, 0.6667, 0.4973], ["Si", 0.0, 0.1667, 0.4973], ["C", 0.1667, 0.6667, 0.4833], ["C", 0.3333, 0.0, 0.4833], ["C", 0.1667, 0.1667, 0.4833], ["C", 0.3333, 0.5, 0.4833], ["C", 0.5, 0.8333, 0.4833], ["C", 0.5, 0.3333, 0.4833], ["C", 0.6667, 0.6667, 0.4833], ["C", 0.8333, 0.0, 0.4833], ["C", 0.6667, 0.1667, 0.4833], ["C", 0.8333, 0.5, 0.4833], ["C", 0.0, 0.8333, 0.4833], ["C", 0.0, 0.3333, 0.4833], ["Si", 0.1667, 0.6667, 0.4413], ["Si", 0.3333, 0.0, 0.4413], ["Si", 0.1667, 0.1667, 0.4413], ["Si", 0.3333, 0.5, 0.4413], ["Si", 0.5, 0.8333, 0.4413], ["Si", 0.5, 0.3333, 0.4413], ["Si", 0.6667, 0.6667, 0.4413], ["Si", 0.8333, 0.0, 0.4413], ["Si", 0.6667, 0.1667, 0.4413], ["Si", 0.8333, 0.5, 0.4413], ["Si", 0.0, 0.8333, 0.4413], ["Si", 0.0, 0.3333, 0.4413], ["C", 1.0, 0.5, 0.4275], ["C", 0.1667, 0.8333, 0.4275], ["C", 0.0, 0.0, 0.4275], ["C", 0.1667, 0.3333, 0.4275], ["C", 0.3333, 0.6667, 0.4275], ["C", 0.3333, 0.1667, 0.4275], ["C", 0.5, 0.5, 0.4275], ["C", 0.6667, 0.8333, 0.4275], ["C", 0.5, 1.0, 0.4275], ["C", 0.6667, 0.3333, 0.4275], ["C", 0.8333, 0.6667, 0.4275], ["C", 0.8333, 0.1667, 0.4275], ["Si", 1.0, 0.5, 0.3853], ["Si", 0.1667, 0.8333, 0.3853], ["Si", 0.0, 0.0, 0.3853], ["Si", 0.1667, 0.3333, 0.3853], ["Si", 0.3333, 0.6667, 0.3853], ["Si", 0.3333, 0.1667, 0.3853], ["Si", 0.5, 0.5, 0.3853], ["Si", 0.6667, 0.8333, 0.3853], ["Si", 0.5, 1.0, 0.3853], ["Si", 0.6667, 0.3333, 0.3853], ["Si", 0.8333, 0.6667, 0.3853], ["Si", 0.8333, 0.1667, 0.3853], ["C", 0.1667, 0.6667, 0.3713], ["C", 0.3333, 0.0, 0.3713], ["C", 0.1667, 0.1667, 0.3713], ["C", 0.3333, 0.5, 0.3713], ["C", 0.5, 0.8333, 0.3713], ["C", 0.5, 0.3333, 0.3713], ["C", 0.6667, 0.6667, 0.3713], ["C", 0.8333, 0.0, 0.3713], ["C", 0.6667, 0.1667, 0.3713], ["C", 0.8333, 0.5, 0.3713], ["C", 0.0, 0.8333, 0.3713], ["C", 0.0, 0.3333, 0.3713], ["H", 0.1667, 0.6667, 0.3475], ["H", 0.3333, 0.0, 0.3475], ["H", 0.1667, 0.1667, 0.3475], ["H", 0.3333, 0.5, 0.3475], ["H", 0.5, 0.8333, 0.3475], ["H", 0.5, 0.3333, 0.3475], ["H", 0.6667, 0.6667, 0.3475], ["H", 0.8333, 0.0, 0.3475], ["H", 0.6667, 0.1667, 0.3475], ["H", 0.8333, 0.5, 0.3475], ["H", 0.0, 0.8333, 0.3475], ["H", 0.0, 0.3333, 0.3475], ["Si", 0.0028, 0.5016, 0.0007], ["Si", 0.1635, 0.8348, 0.9978], ["Si", 0.0026, 0.0052, 0.9995], ["Si", 0.1649, 0.3367, 0.0036], ["Si", 0.3315, 0.667, 0.0019], ["Si", 0.3329, 0.1702, 0.9986], ["Si", 0.5003, 0.4994, 0.9989], ["Si", 0.6622, 0.8324, 0.9993], ["Si", 0.4987, 0.9989, 0.9995], ["Si", 0.6659, 0.3313, 0.0005], ["Si", 0.8326, 0.6699, 0.9986], ["Si", 0.8338, 0.1697, 0.9999], ["C", 0.1657, 0.6701, 0.0139], ["C", 0.3323, 0.0018, 0.0121], ["C", 0.1668, 0.169, 0.0143], ["C", 0.3347, 0.5009, 0.0144], ["C", 0.4992, 0.8343, 0.0149], ["C", 0.4997, 0.334, 0.0135], ["C", 0.6652, 0.667, 0.0129], ["C", 0.8327, 0.0006, 0.0121], ["C", 0.6659, 0.1647, 0.0138], ["C", 0.8338, 0.5022, 0.0127], ["C", 0.9992, 0.8365, 0.0133], ["C", 0.9977, 0.3341, 0.0155], ["Si", 0.1663, 0.6679, 0.0559], ["Si", 0.333, 0.0002, 0.0551], ["Si", 0.1667, 0.1664, 0.0562], ["Si", 0.3343, 0.5003, 0.0563], ["Si", 0.5, 0.8337, 0.0562], ["Si", 0.4996, 0.3333, 0.0556], ["Si", 0.6663, 0.6665, 0.0554], ["Si", 0.8331, 0.9998, 0.0554], ["Si", 0.6664, 0.1657, 0.0558], ["Si", 0.8335, 0.5008, 0.0554], ["Si", 0.9999, 0.8339, 0.0555], ["Si", 0.9989, 0.3332, 0.0567], ["C", 0.1667, 0.5, 0.0699], ["C", 0.3333, 0.8333, 0.0699], ["C", 0.1667, 1.0, 0.0699], ["C", 0.3333, 0.3333, 0.0699], ["C", 0.5, 0.6667, 0.0699], ["C", 0.5, 0.1667, 0.0699], ["C", 0.6667, 0.5, 0.0699], ["C", 0.8333, 0.8333, 0.0699], ["C", 0.6667, 1.0, 0.0699], ["C", 0.8333, 0.3333, 0.0699], ["C", 0.0, 0.6667, 0.0699], ["C", 0.0, 0.1667, 0.0699], ["Si", 0.1667, 0.5, 0.112], ["Si", 0.3333, 0.8333, 0.112], ["Si", 0.1667, 1.0, 0.112], ["Si", 0.3333, 0.3333, 0.112], ["Si", 0.5, 0.6667, 0.112], ["Si", 0.5, 0.1667, 0.112], ["Si", 0.6667, 0.5, 0.112], ["Si", 0.8333, 0.8333, 0.112], ["Si", 0.6667, 1.0, 0.112], ["Si", 0.8333, 0.3333, 0.112], ["Si", 0.0, 0.6667, 0.112], ["Si", 0.0, 0.1667, 0.112], ["C", 0.1667, 0.6667, 0.126], ["C", 0.3333, 0.0, 0.126], ["C", 0.1667, 0.1667, 0.126], ["C", 0.3333, 0.5, 0.126], ["C", 0.5, 0.8333, 0.126], ["C", 0.5, 0.3333, 0.126], ["C", 0.6667, 0.6667, 0.126], ["C", 0.8333, 0.0, 0.126], ["C", 0.6667, 0.1667, 0.126], ["C", 0.8333, 0.5, 0.126], ["C", 0.0, 0.8333, 0.126], ["C", 0.0, 0.3333, 0.126], ["Si", 0.1667, 0.6667, 0.1679], ["Si", 0.3333, 0.0, 0.1679], ["Si", 0.1667, 0.1667, 0.1679], ["Si", 0.3333, 0.5, 0.1679], ["Si", 0.5, 0.8333, 0.1679], ["Si", 0.5, 0.3333, 0.1679], ["Si", 0.6667, 0.6667, 0.1679], ["Si", 0.8333, 0.0, 0.1679], ["Si", 0.6667, 0.1667, 0.1679], ["Si", 0.8333, 0.5, 0.1679], ["Si", 0.0, 0.8333, 0.1679], ["Si", 0.0, 0.3333, 0.1679], ["C", 1.0, 0.5, 0.1818], ["C", 0.1667, 0.8333, 0.1818], ["C", 0.0, 0.0, 0.1818], ["C", 0.1667, 0.3333, 0.1818], ["C", 0.3333, 0.6667, 0.1818], ["C", 0.3333, 0.1667, 0.1818], ["C", 0.5, 0.5, 0.1818], ["C", 0.6667, 0.8333, 0.1818], ["C", 0.5, 1.0, 0.1818], ["C", 0.6667, 0.3333, 0.1818], ["C", 0.8333, 0.6667, 0.1818], ["C", 0.8333, 0.1667, 0.1818], ["Si", 1.0, 0.5, 0.2239], ["Si", 0.1667, 0.8333, 0.2239], ["Si", 0.0, 0.0, 0.2239], ["Si", 0.1667, 0.3333, 0.2239], ["Si", 0.3333, 0.6667, 0.2239], ["Si", 0.3333, 0.1667, 0.2239], ["Si", 0.5, 0.5, 0.2239], ["Si", 0.6667, 0.8333, 0.2239], ["Si", 0.5, 1.0, 0.2239], ["Si", 0.6667, 0.3333, 0.2239], ["Si", 0.8333, 0.6667, 0.2239], ["Si", 0.8333, 0.1667, 0.2239], ["C", 0.1667, 0.6667, 0.2379], ["C", 0.3333, 0.0, 0.2379], ["C", 0.1667, 0.1667, 0.2379], ["C", 0.3333, 0.5, 0.2379], ["C", 0.5, 0.8333, 0.2379], ["C", 0.5, 0.3333, 0.2379], ["C", 0.6667, 0.6667, 0.2379], ["C", 0.8333, 0.0, 0.2379], ["C", 0.6667, 0.1667, 0.2379], ["C", 0.8333, 0.5, 0.2379], ["C", 0.0, 0.8333, 0.2379], ["C", 0.0, 0.3333, 0.2379], ["H", 0.1667, 0.6667, 0.2617], ["H", 0.3333, 0.0, 0.2617], ["H", 0.1667, 0.1667, 0.2617], ["H", 0.3333, 0.5, 0.2617], ["H", 0.5, 0.8333, 0.2617], ["H", 0.5, 0.3333, 0.2617], ["H", 0.6667, 0.6667, 0.2617], ["H", 0.8333, 0.0, 0.2617], ["H", 0.6667, 0.1667, 0.2617], ["H", 0.8333, 0.5, 0.2617], ["H", 0.0, 0.8333, 0.2617], ["H", 0.0, 0.3333, 0.2617], ["O", 0.4841, 0.5136, 0.6469], ["O", 0.532, 0.3438, 0.7052], ["O", 0.7944, 0.4566, 0.863], ["O", 0.3843, 0.0374, 0.8154], ["O", 0.8479, 0.1874, 0.9628], ["O", 0.056, 0.3853, 0.8685], ["Ga", 0.3298, 0.5113, 0.6669], ["O", 0.4998, 0.4535, 0.7549], ["O", 0.1378, 0.6156, 0.7415], ["O", 0.0217, 0.0188, 0.9614], ["Ga", 0.9653, 0.4848, 0.8823], ["O", 0.4324, 0.9683, 0.7568], ["Ga", 0.2681, 0.5635, 0.83], ["O", 0.0037, 0.925, 0.6991], ["O", 0.4024, 0.73, 0.7441], ["Ga", 0.7739, 0.1444, 0.709], ["Ga", 0.53, 0.2276, 0.6713], ["O", 0.4882, 0.9718, 0.6459], ["Ga", 0.1875, 0.2096, 0.9439], ["Ge", 0.4731, 0.4396, 0.7945], ["Ge", 0.7932, 0.4168, 0.7762], ["O", 0.9106, 0.3571, 0.7629], ["O", 0.2526, 0.723, 0.8246], ["O", 0.9665, 0.189, 0.6971], ["O", 0.0315, 0.0379, 0.7563], ["O", 0.0105, 0.4982, 0.6448], ["O", 0.1634, 0.3314, 0.648], ["O", 0.1873, 0.3772, 0.7551], ["O", 0.4148, 0.5682, 0.8048], ["Ga", 0.8192, 0.873, 0.8743], ["O", 0.1876, 0.2447, 0.8561], ["O", 0.1466, 0.8341, 0.9615], ["O", 0.3626, 0.1682, 0.6486], ["O", 0.5774, 0.6341, 0.905], ["O", 0.02, 0.4926, 0.9646], ["O", 0.5369, 0.8781, 0.8038], ["Ge", 0.995, 0.3371, 0.9452], ["Ga", 0.6513, 0.523, 0.724], ["Ga", 0.8607, 0.0045, 0.7685], ["O", 0.576, 0.1084, 0.6961], ["O", 0.6551, 0.3146, 0.9653], ["O", 0.8608, 0.3496, 0.701], ["Ga", 0.6039, 0.7389, 0.8117], ["O", 0.4972, 0.9816, 0.9627], ["Ge", 0.5154, 0.739, 0.8851], ["O", 0.2054, 0.9822, 0.8611], ["O", 0.7155, 0.6891, 0.7037], ["O", 0.3361, 0.5551, 0.869], ["Ga", 0.9912, 0.839, 0.9451], ["Ga", 0.9612, 0.5274, 0.7196], ["O", 0.361, 0.4567, 0.7083], ["Ga", 0.435, 0.1252, 0.777], ["Ge", 0.6448, 0.7662, 0.6801], ["Ge", 0.0457, 0.3307, 0.779], ["O", 0.6426, 0.8296, 0.9627], ["O", 0.4629, 0.7137, 0.6844], ["Ga", 0.0097, 0.2227, 0.8389], ["Ga", 0.5628, 0.893, 0.7617], ["O", 0.6742, 0.9419, 0.6946], ["O", 0.1685, 0.512, 0.6904], ["Ga", 0.8013, 0.5845, 0.8326], ["Ge", 0.6382, 0.2733, 0.8643], ["O", 0.6259, 0.4103, 0.9115], ["Ga", 0.9827, 0.339, 0.6692], ["Ge", 0.5189, 0.4759, 0.9247], ["Ge", 0.1303, 0.0059, 0.7303], ["Ge", 0.4823, 0.8195, 0.9485], ["Ga", 0.1609, 0.6651, 0.6671], ["O", 0.9005, 0.7697, 0.8502], ["O", 0.3527, 0.2622, 0.8045], ["O", 0.9495, 0.1578, 0.7974], ["O", 0.8351, 0.6765, 0.6456], ["O", 0.8937, 0.3785, 0.9169], ["O", 0.3011, 0.6491, 0.6428], ["O", 0.1502, 0.8154, 0.6453], ["O", 0.8357, 0.6862, 0.9622], ["O", 0.8051, 0.5203, 0.7431], ["O", 0.8489, 0.183, 0.6458], ["Ga", 0.9868, 0.7981, 0.6685], ["O", 0.644, 0.5645, 0.8111], ["O", 0.3311, 0.3527, 0.9126], ["O", 0.3174, 0.8418, 0.6973], ["O", 0.6744, 0.3379, 0.6464], ["O", 0.8896, 0.5357, 0.8044], ["O", 0.7007, 0.1807, 0.842], ["O", 0.6139, 0.2907, 0.7825], ["O", 0.6913, 0.909, 0.897], ["O", 0.4874, 0.2855, 0.8576], ["O", 0.6943, 0.8354, 0.6448], ["O", 0.0145, 0.9904, 0.6454], ["Ge", 0.4091, 0.8917, 0.8269], ["O", 0.3241, 0.1573, 0.7492], ["Ga", 0.3132, 0.158, 0.8414], ["Ge", 0.0601, 0.826, 0.8738], ["O", 0.2188, 0.162, 0.7034], ["O", 0.7054, 0.8234, 0.7769], ["O", 0.6352, 0.7513, 0.8521], ["O", 0.8691, 0.055, 0.8566], ["O", 0.3373, 0.6703, 0.9658], ["Ga", 0.2604, 0.5365, 0.7291], ["Ga", 0.6959, 0.3022, 0.9285], ["Ga", 0.0543, 0.1056, 0.6778], ["O", 0.0188, 0.6695, 0.6919], ["O", 0.3227, 0.1815, 0.9622], ["O", 0.9694, 0.8671, 0.9033], ["O", 0.4918, 0.8966, 0.8613], ["O", 0.0799, 0.6799, 0.8827], ["O", 0.4955, 0.4964, 0.9623], ["Ga", 0.6882, 0.048, 0.871], ["O", 0.1507, 0.3347, 0.9666], ["O", 0.1528, 0.866, 0.7441], ["Ge", 0.3666, 0.3062, 0.7242], ["O", 0.0724, 0.2633, 0.9164], ["Ge", 0.2102, 0.3703, 0.8857], ["Ge", 0.4989, 0.9205, 0.6822], ["Ge", 0.28, 0.8097, 0.737], ["O", 0.4163, 0.7717, 0.9127], ["O", 0.1066, 0.405, 0.8148], ["O", 0.7385, 0.0556, 0.7482], ["O", 0.6372, 0.1711, 0.8966]]}, "definitions": "The barrier for holes is the channel's valence edge less the insulator's, and that for electrons is the insulator's conduction edge less the channel's. By our own rule, the glass's valence edge passes over one filled level for every 20 anions, which in oxides usually puts it 0.2 to 0.7 eV under the highest, and with nitrogen can put it further. Its conduction edge passes over up to as many empty levels that are spread over fewer than ten atoms.", "run_times": ["r²SCAN and HSE06 on the channel's crystal (8 atoms): 8 s on 16 vCPUs (Intel Xeon).", "melt, quench and vibrations of the glass with PET-MAD, 6 runs (116 atoms): 2,116 to 2,447 s each on 4 vCPUs (AMD EPYC).", "r²SCAN relaxation of the glass in the DFT code, 6 runs (116 atoms): 174 to 456 s each on 16 vCPUs (AMD EPYC, Intel Xeon).", "levels of the glass in the DFT code, once with HSE06 and twice with dielectric-dependent PBE0, 6 runs (116 atoms): 401 to 1,393 s each on 16 vCPUs (AMD EPYC).", "melt and quench of the insulator on the channel with PET-MAD, 10 runs (288 atoms): 1,016 to 2,213 s each on 16 vCPUs (AMD EPYC).", "r²SCAN relaxation of the stack in the DFT code, 10 runs (384 atoms): 258 to 813 s each on 16 vCPUs (Intel Xeon)."]}